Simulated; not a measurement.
{"formula": "Ba2HgS5", "space_group": "Pnma", "property": "effective masses", "method": {"name": "r²SCAN+rVV10 without spin–orbit coupling or phonons, as the bare bands' conductivity masses, averaged over each edge's carriers at 300 K", "program": "The DFT code and BoltzTraP2 26.3.1", "known_error": "We have no test on bands as narrow as its holes', whose masses depend strongly on the functional, and whose real carriers often hop as small polarons, while in our tests the electrons' masses of 12 semiconductors were 8% off HSE06's."}, "notes": ["A carrier's mass is the harmonic mean over directions.", "The distance to the next band is the least at one k-point, among the states within 0.1 eV of the edge.", "Spin–orbit coupling splits a degenerate valence top, and can make the holes' density-of-states mass lighter.", "Coordinates of k are in the reciprocal axes of the conventional cell.", "The remaining notes are on the crystal's structure and ground state.", "The gap in r²SCAN+rVV10 is typically 20 to 30% too narrow, by our tests."], "structure": {"cell": {"a": 12.203, "b": 8.611, "c": 8.334}, "sites": [["Ba", "8d", 0.1878, 0.0067, 0.1431], ["Hg", "4c", 0.4915, 0.25, 0.9845], ["S", "4c", 0.1771, 0.25, 0.4448], ["S", "4c", 0.3056, 0.25, 0.9097], ["S", "4c", 0.4725, 0.25, 0.4296], ["S", "8d", 0.068, 0.5499, 0.8024]], "relaxed_in": "r²SCAN+rVV10", "starting_structure": "a measured one from the Crystallography Open Database"}, "values": {"electron_mass_mₑ": 0.98, "electron_masses_by_direction_mₑ": {"along b": 0.5, "along c": 1.5, "along a": 2.4}, "electron_density_of_states_mass_mₑ": 1.8, "effective_density_of_conduction_states_at_300_K_per_cm3": 5.9e+19, "conduction_bottom_at": "near k = (0, 0, 0.42)", "distance_to_the_next_conduction_band_eV": 0.0, "hole_mass_mₑ": 3.7, "hole_masses_by_direction_mₑ": {"along b": 2.6, "along a": 4.5, "along c": 5.1}, "hole_density_of_states_mass_mₑ": 4.7, "effective_density_of_valence_states_at_300_K_per_cm3": 2.6e+20, "valence_top_at": "near k = (0, 0, 0.42)", "distance_to_the_next_valence_band_eV": 0.0}, "ground_state": {"method": "r²SCAN+rVV10", "program": "dft", "energy_above_hull_meV_per_atom": 0, "magnetic_order": "none"}, "notes_on_the_results": {"notes": ["Two bands meet at the valence top, to within 5 meV."]}, "run_times": {"this_property": ["r²SCAN+rVV10 single point with band energies, 7 runs (32 atoms, 18 k-points): from 11 s (bands at 1 k-point) to 2.2 min (bands at 320 k-points) on 16 vCPUs (AMD EPYC), summing to 7.2 min.", "BoltzTraP2, band interpolation and Boltzmann transport (32 atoms, 6 bands, 377 irreducible k-points): 5 s on 4 vCPUs (AMD EPYC).", "Together these used 1.9 vCPU-hours."]}}